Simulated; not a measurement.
{"subject": "Diffusion of Ge in place of Si, with one Si vacancy, along the (110) twin boundary of NiSi (MnP type)", "series": ["Vacancies, alone or with a guest, diffusing along the (110) twin boundary of NiSi (MnP type), in which the moving element changes", "Diffusion of Ge in place of Si, with one Si vacancy, along grain boundaries of NiSi (MnP type), in which the boundary changes"], "method": "Plane-wave PAW r²SCAN, at a cutoff of 480 eV, with no spin–orbit coupling, zero-point energy, tunnelling or entropy. The periodic cell has 144 sites and one defect, 8.3 Å from its images. Its size is fixed, as are the atoms at its second boundary, 12.5 Å away. The perfect crystal's cell has 96 sites, and meshes that are about as dense. A learned potential proposed the defect's forms and the hops between them, some of several atoms at once, within about 4.5 Å of the boundary. An optimiser of ours then relaxed on r²SCAN's forces the forms that might be lowest, and the forms and saddles of the lowest routes, aiming at 0.03 eV/Å, on 6 k-points and with a Gaussian smearing of 0.25 eV. Those runs had no spin. It passed by those of the host's hops that the potential, corrected by the case's DFT results, put about 0.3 eV or more under their route's top. Hops in which atoms pass from site to site in a ring round the cell, or that take an antisite about half its width from the rest of the defect, were left out. Each relaxed hop was traced from end to end, in steps that move no atom by more than about 1 Å, so a short one may have no points but its ends and its top. No frequencies were calculated. Each energy is a single point on 36 k-points, with a search for lower electronic states, extrapolated from a smearing of 0.15 eV. There the program solves a few k-points and interpolates to the rest, and the search's trials take a coarser mesh. The other methods are such single points on r²SCAN's deciding structures, on 36 k-points, scaled to their own volume of NiSi: PBEsol (360 eV, lengths × 0.9978) and RPBE (360 eV, lengths × 1.0162). Lengths, charges and moments are r²SCAN's. A route is a chain of hops that carries Ge on without end, at least partly along the named direction, and its migration barrier is its highest point over that defect's lowest form. A guest and its vacancy or extra atom travel together, within about half the cell's width, so routes on which they part are left out. Of the host's atoms only Si was sent from site to site, so forms and routes with antisites weren't sought, though any that turned up count. They could raise or lower the barrier. Each migration barrier counts from the lowest state in its own cell, so where the boundary binds the mover it can have a higher one than the crystal and still carry more.", "known_errors": "In random cases without a gap, a second search, twice as hard and on another potential, changed the easiest direction's value by 0.03 eV on average (2% of the mean value), and by over 0.1 eV in 4 of 32, and the other direction's by 0.02 eV on average (1% of the mean value), and by over 0.1 eV in 3 of 32. In tests, mostly of metals' grain boundaries, a new search in a cell of about twice the area changed the easiest direction's value by 0.15 eV on average (8% of the mean value), and by over 0.1 eV in 7 of 12, and the other direction's by 0.13 eV on average (6% of the mean value), and by over 0.1 eV in 3 of 11. One ordered boundary or interface at 0 K isn't a real one, which is more disordered and has many routes. ", "lab_check": "Too few measurements could be compared to pass or fail our migration barriers in conducting compounds. The mean error of r²SCAN was 1.56 eV for 3 loosely measured activation energies of guests in films of TiN (205% of their size, with all of ours too high). Such measurements disagree widely, and a film may have open gaps between its grains.", "clean_boundary": {"method": "r²SCAN", "crystal": "MnP type", "disorientation_deg": 66.63, "energy_J_m2": 0.647, "excess_volume_A": -0.05, "work_of_separation_J_m2": 3.24, "roomiest_hole_radius_A": 1.94, "roomiest_hole_radius_in_the_bulk_A": 1.93, "repeat_in_coincidence_cells": 1, "found_by": "A search of 999 trials on interatomic potentials, ranked by the learned PET-MAD, varied the grains' slide, the boundary's number of atoms and its repeat, at the crystal's composition. r²SCAN relaxed the lowest candidates, and this is the lowest of those that ended soundly, or the simplest that ties with it."}, "in_the_perfect_crystal": [{"defect": "Ge in place of Si, with one Si vacancy", "searched": {"PET-MAD": {"starts": 53, "forms": 38, "paths": 226}, "r²SCAN": {"forms": 15, "paths": 4, "further_tops_looked_at": 3}}, "forms": [{"form": "A", "Ge": {"neighbours_A": {"Ni": [2.31, 2.35, 2.36, 2.4, 2.44, 2.53], "Si": [2.62]}, "next_atom_beyond_those_A": 3.04, "Voronoi_volume_A3": 14.0, "from_the_nearest_Si_site_A": 0.14, "Bader_charge_e": 0.22}, "emptiest_Si_site_before_it_was_emptied": {"neighbours_A": {"Ni": [2.26, 2.31, 2.31, 2.36, 2.39, 2.39], "Si": [2.65, 2.65]}, "next_atom_beyond_those_A": 3.16, "Voronoi_volume_A3": 12.3}, "nearest_atom_to_that_site_now_A": 2.26, "Ge_to_that_A": 2.51, "over_the_lowest_form_eV": {"r²SCAN": 0.0}}, {"form": "B", "Ge": {"neighbours_A": {"Ni": [2.32, 2.32, 2.37, 2.45, 2.45, 2.47], "Si": [2.67, 2.67]}, "next_atom_beyond_those_A": 3.15, "Voronoi_volume_A3": 13.2, "from_the_nearest_Si_site_A": 0.12, "Bader_charge_e": 0.19}, "emptiest_Si_site_before_it_was_emptied": {"neighbours_A": {"Ni": [2.26, 2.31, 2.31, 2.36, 2.39, 2.39], "Si": [2.65, 2.65]}, "next_atom_beyond_those_A": 3.16, "Voronoi_volume_A3": 12.3}, "nearest_atom_to_that_site_now_A": 2.25, "Ge_to_that_A": 3.06, "over_the_lowest_form_eV": {"r²SCAN": 0.07}}, {"form": "C", "Ge": {"neighbours_A": {"Ni": [2.31, 2.36, 2.36, 2.43, 2.43, 2.44], "Si": [2.68, 2.68]}, "next_atom_beyond_those_A": 3.14, "Voronoi_volume_A3": 13.0, "from_the_nearest_Si_site_A": 0.01, "Bader_charge_e": 0.2}, "emptiest_Si_site_before_it_was_emptied": {"neighbours_A": {"Ni": [2.26, 2.31, 2.31, 2.36, 2.39, 2.39], "Si": [2.65, 2.65]}, "next_atom_beyond_those_A": 3.16, "Voronoi_volume_A3": 12.3}, "nearest_atom_to_that_site_now_A": 2.25, "Ge_to_that_A": 7.55, "over_the_lowest_form_eV": {"r²SCAN": 0.09}}, {"form": "D", "Ge": {"neighbours_A": {"Ni": [2.31, 2.35, 2.35, 2.41, 2.42, 2.43], "Si": [2.68, 2.74]}, "next_atom_beyond_those_A": 3.14, "Voronoi_volume_A3": 13.0, "from_the_nearest_Si_site_A": 0.02, "Bader_charge_e": 0.21}, "emptiest_Si_site_before_it_was_emptied": {"neighbours_A": {"Ni": [2.26, 2.31, 2.31, 2.36, 2.39, 2.39], "Si": [2.65, 2.65]}, "next_atom_beyond_those_A": 3.16, "Voronoi_volume_A3": 12.3}, "nearest_atom_to_that_site_now_A": 2.25, "Ge_to_that_A": 5.62, "over_the_lowest_form_eV": {"r²SCAN": 0.09}}], "main_hops": [{"hop": 1, "between_forms": ["A", "A"], "atoms_that_move_A": [["Ge", 2.37]], "Ge_at_the_top": {"neighbours_A": {"Ni": [2.17, 2.17]}, "next_atom_beyond_those_A": 2.71, "Voronoi_volume_A3": 15.2, "Bader_charge_e": 0.25}, "top_over_its_two_ends_eV": {"r²SCAN": [0.87, 0.87]}, "top_over_the_lowest_form_eV": {"r²SCAN": 0.87}}, {"hop": 2, "between_forms": ["A", "D"], "atoms_that_move_A": [["Si", 3.2]], "Si_at_the_top": {"neighbours_A": {"Ni": [2.17, 2.17, 2.19, 2.32], "Si": [2.3, 2.52]}, "next_atom_beyond_those_A": 2.89, "Voronoi_volume_A3": 13.0, "Bader_charge_e": 0.47}, "top_over_its_two_ends_eV": {"r²SCAN": [1.49, 1.4]}, "top_over_the_lowest_form_eV": {"r²SCAN": 1.49}}], "lowest_route_in_any_direction": {"hops_in_a_repeat": 14, "repeat_A": 3.35, "highest_hop": 2, "migration_barrier_eV": {"r²SCAN": 1.49, "PBEsol": 1.58, "RPBE": 1.38}}}], "at_the_boundary": [{"defect": "Ge in place of Si, with one Si vacancy", "searched": {"PET-MAD": {"starts": 146, "forms": 120, "paths": 480}, "r²SCAN": {"forms": 26, "paths": 6, "further_tops_looked_at": 7}}, "forms": [{"form": "A", "Ge": {"height_A": 0.68, "neighbours_A": {"Ni": [2.26, 2.29, 2.36, 2.41, 2.59], "Si": [2.77, 2.84]}, "next_atom_beyond_those_A": 3.0, "Voronoi_volume_A3": 14.6, "from_the_nearest_Si_site_A": 0.41, "Bader_charge_e": 0.26}, "emptiest_Si_site_before_it_was_emptied": {"height_A": 0.41, "neighbours_A": {"Ni": [2.31, 2.33, 2.35, 2.35, 2.44, 2.64, 2.64], "Si": [2.5, 2.6, 2.66]}, "next_atom_beyond_those_A": 3.26, "Voronoi_volume_A3": 11.8}, "nearest_atom_to_that_site_now_A": 2.11, "Ge_to_that_A": 2.11, "over_the_lowest_form_eV": {"r²SCAN": 0.0}}, {"form": "B", "Ge": {"height_A": 0.16, "neighbours_A": {"Ni": [2.32, 2.4, 2.48, 2.54, 2.6, 2.62, 2.64], "Si": [2.61, 2.78]}, "next_atom_beyond_those_A": 3.0, "Voronoi_volume_A3": 13.9, "from_the_nearest_Si_site_A": 0.38, "Bader_charge_e": 0.16}, "emptiest_Si_site_before_it_was_emptied": {"height_A": 0.97, "neighbours_A": {"Ni": [2.28, 2.29, 2.29, 2.31, 2.33], "Si": [2.5, 2.54, 2.6]}, "next_atom_beyond_those_A": 3.17, "Voronoi_volume_A3": 12.1}, "nearest_atom_to_that_site_now_A": 2.12, "Ge_to_that_A": 2.12, "over_the_lowest_form_eV": {"r²SCAN": 0.09}}, {"form": "C", "Ge": {"height_A": 0.5, "neighbours_A": {"Ni": [2.34, 2.35, 2.4, 2.46, 2.49, 2.62, 2.78], "Si": [2.61, 2.64]}, "next_atom_beyond_those_A": 3.18, "Voronoi_volume_A3": 13.4, "from_the_nearest_Si_site_A": 0.12, "Bader_charge_e": 0.18}, "emptiest_Si_site_before_it_was_emptied": {"height_A": 0.97, "neighbours_A": {"Ni": [2.28, 2.29, 2.29, 2.31, 2.33], "Si": [2.5, 2.54, 2.6]}, "next_atom_beyond_those_A": 3.17, "Voronoi_volume_A3": 12.1}, "nearest_atom_to_that_site_now_A": 2.21, "Ge_to_that_A": 2.5, "over_the_lowest_form_eV": {"r²SCAN": 0.14}}, {"form": "D", "Ge": {"height_A": 1.88, "neighbours_A": {"Ni": [2.31, 2.31, 2.39, 2.41, 2.43, 2.49], "Si": [2.6, 2.68]}, "next_atom_beyond_those_A": 3.09, "Voronoi_volume_A3": 12.8, "from_the_nearest_Si_site_A": 0.12, "Bader_charge_e": 0.15}, "emptiest_Si_site_before_it_was_emptied": {"height_A": 0.41, "neighbours_A": {"Ni": [2.31, 2.33, 2.35, 2.35, 2.44, 2.64, 2.64], "Si": [2.5, 2.6, 2.66]}, "next_atom_beyond_those_A": 3.26, "Voronoi_volume_A3": 11.8}, "nearest_atom_to_that_site_now_A": 2.3, "Ge_to_that_A": 3.15, "over_the_lowest_form_eV": {"r²SCAN": 0.23}}, {"form": "E", "Ge": {"height_A": 0.51, "neighbours_A": {"Ni": [2.33, 2.37, 2.39, 2.4, 2.42, 2.73, 2.75], "Si": [2.52, 2.67, 2.75]}, "next_atom_beyond_those_A": 3.29, "Voronoi_volume_A3": 12.5, "from_the_nearest_Si_site_A": 0.13, "Bader_charge_e": 0.15}, "emptiest_Si_site_before_it_was_emptied": {"height_A": 1.93, "neighbours_A": {"Ni": [2.28, 2.29, 2.3, 2.34, 2.36, 2.4], "Si": [2.59, 2.66]}, "next_atom_beyond_those_A": 3.16, "Voronoi_volume_A3": 12.0}, "nearest_atom_to_that_site_now_A": 2.21, "Ge_to_that_A": 3.14, "over_the_lowest_form_eV": {"r²SCAN": 0.57}}, {"form": "F", "Ge": {"height_A": 0.51, "neighbours_A": {"Ni": [2.32, 2.37, 2.39, 2.4, 2.44, 2.69, 2.73], "Si": [2.53, 2.66, 2.76]}, "next_atom_beyond_those_A": 3.17, "Voronoi_volume_A3": 12.4, "from_the_nearest_Si_site_A": 0.11, "Bader_charge_e": 0.2}, "emptiest_Si_site_before_it_was_emptied": {"height_A": 1.93, "neighbours_A": {"Ni": [2.28, 2.29, 2.3, 2.34, 2.36, 2.4], "Si": [2.59, 2.66]}, "next_atom_beyond_those_A": 3.16, "Voronoi_volume_A3": 12.0}, "nearest_atom_to_that_site_now_A": 2.24, "Ge_to_that_A": 4.47, "over_the_lowest_form_eV": {"r²SCAN": 0.6}}], "main_hops": [{"hop": 1, "between_forms": ["D", "E"], "atoms_that_move_A": [["Ge", 3.04]], "Ge_at_the_top": {"height_A": 1.31, "neighbours_A": {"Ni": [2.14, 2.17]}, "next_atom_beyond_those_A": 2.49, "Voronoi_volume_A3": 15.4, "Bader_charge_e": 0.19}, "top_over_its_two_ends_eV": {"r²SCAN": [1.48, 1.14]}, "top_over_the_lowest_form_eV": {"r²SCAN": 1.71}}, {"hop": 2, "between_forms": ["B", "one that isn't listed"], "atoms_that_move_A": [["Si", 3.13]], "Si_at_the_top": {"height_A": 1.62, "neighbours_A": {"Ni": [2.16, 2.17, 2.18, 2.3], "Si": [2.3, 2.51]}, "next_atom_beyond_those_A": 2.93, "Voronoi_volume_A3": 12.5, "Bader_charge_e": 0.45}, "top_over_the_lowest_form_eV": {"r²SCAN": 1.74}}, {"hop": 3, "between_forms": ["C", "F"], "atoms_that_move_A": [["Si", 3.13]], "Si_at_the_top": {"height_A": 1.61, "neighbours_A": {"Ni": [2.15, 2.17, 2.18, 2.29], "Si": [2.3, 2.5]}, "next_atom_beyond_those_A": 2.91, "Voronoi_volume_A3": 12.5, "Bader_charge_e": 0.47}, "top_over_its_two_ends_eV": {"r²SCAN": [1.64, 1.17]}, "top_over_the_lowest_form_eV": {"r²SCAN": 1.78}}], "lowest_route_along_[001]": {"hops_in_a_repeat": 24, "repeat_A": {"[001]": 5.57, "[1-10]": 6.11}, "highest_hop": 3, "migration_barrier_eV": {"r²SCAN": 1.78, "PBEsol": 1.82, "RPBE": 1.64}}, "lowest_route_along_[1-10]": {"hops_in_a_repeat": 24, "repeat_A": {"[001]": 5.57, "[1-10]": 6.11}, "highest_hop": 3, "migration_barrier_eV": {"r²SCAN": 1.78, "PBEsol": 1.82, "RPBE": 1.64}}}], "result": {"in the perfect crystal": {"migration_barrier_eV": {"r²SCAN": 1.49, "PBEsol": 1.58, "RPBE": 1.38}}, "along [001]": {"migration_barrier_eV": {"r²SCAN": 1.78, "PBEsol": 1.82, "RPBE": 1.64}}, "along [1-10]": {"migration_barrier_eV": {"r²SCAN": 1.78, "PBEsol": 1.82, "RPBE": 1.64}}, "segregation_energy_eV_negative_if_bound": {"r²SCAN": -0.71, "PBEsol": -0.76, "RPBE": -0.66}, "easiest_top_over_the_lowest_state_in_the_perfect_crystal_eV": {"r²SCAN": 1.07, "PBEsol": 1.06, "RPBE": 0.98}, "easiest_direction_less_the_perfect_crystal_eV": {"r²SCAN": 0.29, "PBEsol": 0.24, "RPBE": 0.26}, "agreement": "The methods agree on the sign. In r²SCAN, PBEsol and RPBE the migration barrier is higher along the boundary. They span 0.05 eV, or 17% of the largest.", "with_the_segregation_energy_counted": {"about": "That difference plus the segregation energy is the change in the activation energy of the flux that this defect carries, while it's dilute and in equilibrium with the perfect crystal. A strongly bound one soon fills its sites, and then gains less. Another defect may carry more.", "easiest_direction_less_the_perfect_crystal_eV": {"r²SCAN": -0.42, "PBEsol": -0.52, "RPBE": -0.4}, "agreement": "The methods agree on the sign. In r²SCAN, PBEsol and RPBE that flux has a lower activation energy along the boundary. They span 0.12 eV, or 23% of the largest."}, "log10_rates": {"about": "The common logarithm of (kT/h) exp(−E/kT), per second, with that migration barrier as E. The prefactor is assumed, and entropies and correlation are left out, so it may be off by a few powers of ten. It's for a defect that is already there.", "at_100_C": {"easiest direction": {"r²SCAN": -11.2, "PBEsol": -11.7, "RPBE": -9.3, "spread": 2.4}, "perfect crystal": {"r²SCAN": -7.2, "PBEsol": -8.4, "RPBE": -5.7, "spread": 2.7}}, "at_400_C": {"easiest direction": {"r²SCAN": -0.2, "PBEsol": -0.5, "RPBE": 0.9, "spread": 1.4}, "perfect crystal": {"r²SCAN": 2.0, "PBEsol": 1.3, "RPBE": 2.8, "spread": 1.5}}}}, "structures": {"of": "Ge in place of Si, with one Si vacancy, at the boundary, relaxed in r²SCAN", "cell_A": [[5.5689, 6.1081, 0.0], [-5.5689, 6.1081, 0.0], [0.0, 0.0, 25.0817]], "boundary_at_z_A": 12.54, "symbols": "Ni Ni Ni Ni Ni Ni Ni Ni Ni Ni Ni Ni Si Si Si Si Si Si Si Si Si Si Si Si Ni Ni Ni Ni Ni Ni Ni Ni Ni Ni Ni Ni Ni Ni Ni Ni Ni Ni Ni Ni Ni Ni Ni Ni Ni Ni Ni Ni Ni Ni Ni Ni Ni Ni Ni Ni Ni Ni Ni Ni Ni Ni Ni Ni Ni Ni Ni Ni Ni Ni Ni Ni Ni Ni Ni Ni Ni Ni Ni Ni Si Si Si Si Si Si Si Si Si Si Si Si Si Si Si Si Si Si Si Si Si Si Si Si Si Si Si Si Si Si Si Si Si Si Si Si Si Si Si Si Si Si Si Si Si Si Si Si Si Si Si Si Si Si Si Si Si Si Ge", "lowest_form_A": [[5.26, 5.53, 0.01], [3.11, 4.83, 1.3], [0.39, 1.62, 1.34], [3.17, 4.68, 23.75], [0.33, 1.78, 23.78], [2.47, 2.48, 25.08], [5.26, 11.64, 0.01], [3.11, 10.94, 1.3], [0.39, 7.73, 1.34], [3.17, 10.78, 23.75], [0.33, 7.89, 23.78], [2.47, 8.59, 25.08], [4.61, 3.31, 0.41], [3.81, 0.9, 0.97], [0.95, 5.47, 1.93], [3.74, 2.42, 23.15], [1.02, 3.96, 24.11], [1.82, 0.26, 24.67], [4.61, 9.42, 0.41], [3.81, 7.01, 0.97], [0.95, 11.58, 1.93], [3.74, 8.52, 23.15], [1.02, 10.06, 24.11], [1.82, 6.37, 24.67], [5.23, 3.76, 2.74], [2.46, 0.8, 2.87], [0.35, 5.93, 4.18], [3.13, 2.95, 4.21], [5.24, 1.98, 5.55], [2.46, 5.1, 5.59], [0.34, 4.1, 6.96], [3.14, 1.12, 7.03], [5.23, 0.16, 8.37], [2.46, 3.27, 8.38], [0.35, 2.31, 9.68], [3.13, 5.43, 9.78], [2.43, 1.45, 11.24], [5.22, 4.49, 11.13], [3.1, 3.64, 12.55], [0.3, 0.56, 12.53], [2.46, 1.15, 13.83], [5.1, 4.51, 13.84], [0.34, 2.29, 15.27], [3.1, 5.27, 15.42], [5.22, 0.14, 16.69], [2.44, 3.11, 16.73], [0.33, 4.1, 18.07], [3.11, 0.98, 18.11], [5.23, 2.0, 19.49], [2.44, 4.98, 19.54], [0.34, 5.98, 20.87], [3.13, 2.85, 20.91], [5.24, 3.84, 22.21], [2.44, 0.7, 22.34], [5.22, 9.87, 2.74], [2.46, 6.9, 2.87], [0.35, 12.04, 4.17], [3.13, 9.06, 4.21], [5.24, 8.09, 5.55], [2.46, 11.21, 5.59], [0.36, 10.21, 6.96], [3.14, 7.22, 7.01], [5.24, 6.26, 8.35], [2.45, 9.39, 8.42], [0.37, 8.42, 9.73], [3.14, 11.55, 9.83], [2.42, 7.56, 11.18], [5.28, 10.45, 11.21], [3.18, 9.76, 12.54], [0.34, 6.54, 12.54], [2.5, 7.33, 13.78], [5.21, 10.51, 13.88], [0.31, 8.44, 15.32], [3.11, 11.37, 15.31], [5.22, 6.25, 16.69], [2.43, 9.25, 16.69], [0.34, 10.21, 18.04], [3.11, 7.09, 18.09], [5.23, 8.11, 19.48], [2.44, 11.09, 19.52], [0.34, 12.08, 20.87], [3.12, 8.95, 20.9], [5.24, 9.94, 22.21], [2.44, 6.81, 22.34], [1.89, 3.08, 2.24], [4.67, 1.54, 3.28], [3.72, 5.18, 3.64], [0.95, 3.67, 4.66], [1.87, 1.24, 5.11], [4.65, 5.82, 6.08], [3.73, 3.38, 6.48], [0.95, 1.85, 7.46], [1.84, 5.53, 7.88], [4.65, 4.01, 8.9], [3.72, 1.58, 9.34], [0.92, 6.11, 10.3], [1.88, 3.71, 10.62], [3.7, 5.88, 12.12], [1.01, 2.73, 12.96], [1.77, 5.17, 13.53], [4.68, 0.61, 14.44], [3.68, 2.96, 14.76], [0.9, 4.52, 15.82], [1.86, 0.87, 16.14], [4.62, 2.39, 17.19], [3.71, 4.83, 17.62], [0.92, 0.27, 18.6], [1.86, 2.71, 18.99], [4.65, 4.26, 19.97], [3.71, 0.58, 20.41], [0.92, 2.1, 21.43], [1.88, 4.58, 21.8], [4.68, 0.02, 22.84], [1.89, 9.19, 2.25], [4.67, 7.65, 3.28], [3.72, 11.28, 3.64], [0.95, 9.78, 4.66], [1.86, 7.35, 5.11], [4.65, 11.93, 6.1], [3.71, 9.49, 6.49], [0.94, 7.97, 7.49], [1.87, 11.63, 7.9], [4.64, 10.14, 8.91], [3.71, 7.66, 9.27], [0.94, 12.26, 10.28], [1.82, 9.84, 10.76], [4.56, 8.28, 11.59], [3.75, 11.96, 12.16], [1.66, 11.14, 13.38], [4.61, 6.7, 14.47], [3.65, 9.08, 14.73], [0.88, 10.64, 15.73], [1.85, 7.02, 16.12], [4.61, 8.51, 17.17], [3.69, 10.95, 17.58], [0.92, 6.38, 18.59], [1.86, 8.82, 18.98], [4.64, 10.37, 19.98], [3.72, 6.69, 20.41], [0.93, 8.2, 21.43], [1.88, 10.68, 21.8], [4.68, 6.13, 22.84], [4.81, 2.28, 11.86]], "top_of_the_easiest_route_A": [[5.26, 5.53, 0.01], [3.11, 4.83, 1.3], [0.39, 1.62, 1.34], [3.17, 4.68, 23.75], [0.33, 1.78, 23.78], [2.47, 2.48, 25.08], [5.26, 11.64, 0.01], [3.11, 10.94, 1.3], [0.39, 7.73, 1.34], [3.17, 10.78, 23.75], [0.33, 7.89, 23.78], [2.47, 8.59, 25.08], [4.61, 3.31, 0.41], [3.81, 0.9, 0.97], [0.95, 5.47, 1.93], [3.74, 2.42, 23.15], [1.02, 3.96, 24.11], [1.82, 0.26, 24.67], [4.61, 9.42, 0.41], [3.81, 7.01, 0.97], [0.95, 11.58, 1.93], [3.74, 8.52, 23.15], [1.02, 10.06, 24.11], [1.82, 6.37, 24.67], [5.23, 3.75, 2.74], [2.46, 0.79, 2.87], [0.34, 5.9, 4.16], [3.13, 2.93, 4.21], [5.23, 1.94, 5.55], [2.46, 5.06, 5.58], [0.35, 4.05, 6.94], [3.13, 1.07, 7.03], [5.25, 0.1, 8.32], [2.46, 3.2, 8.4], [0.3, 2.19, 9.79], [3.1, 5.31, 9.75], [2.38, 1.41, 11.2], [5.29, 4.3, 11.31], [3.05, 3.59, 12.57], [0.33, 0.6, 12.47], [2.42, 1.3, 13.84], [5.16, 4.47, 13.88], [0.34, 2.36, 15.26], [3.12, 5.35, 15.39], [5.22, 0.2, 16.69], [2.44, 3.18, 16.74], [0.34, 4.16, 18.08], [3.12, 1.04, 18.12], [5.23, 2.04, 19.49], [2.44, 5.03, 19.54], [0.34, 6.0, 20.88], [3.13, 2.88, 20.91], [5.24, 3.85, 22.21], [2.44, 0.71, 22.34], [5.22, 9.87, 2.74], [2.46, 6.9, 2.87], [0.36, 12.02, 4.17], [3.13, 9.04, 4.21], [5.24, 8.05, 5.56], [2.45, 11.17, 5.62], [0.35, 10.17, 6.99], [3.14, 7.19, 6.94], [5.23, 6.2, 8.33], [2.48, 9.33, 8.4], [0.32, 8.34, 9.74], [3.18, 11.48, 9.9], [2.28, 7.56, 11.22], [5.3, 10.53, 11.33], [3.12, 9.83, 12.71], [0.3, 6.7, 12.55], [2.44, 7.42, 13.85], [5.2, 10.62, 13.93], [0.33, 8.47, 15.25], [3.09, 11.43, 15.34], [5.22, 6.32, 16.68], [2.42, 9.3, 16.74], [0.34, 10.27, 18.07], [3.12, 7.15, 18.11], [5.23, 8.14, 19.49], [2.44, 11.13, 19.53], [0.34, 12.11, 20.87], [3.13, 8.98, 20.91], [5.24, 9.96, 22.22], [2.44, 6.82, 22.34], [1.89, 3.08, 2.24], [4.67, 1.53, 3.28], [3.72, 5.16, 3.64], [0.94, 3.64, 4.66], [1.87, 1.22, 5.11], [4.66, 5.76, 6.07], [3.72, 3.35, 6.5], [0.93, 1.8, 7.51], [1.86, 5.47, 7.85], [4.73, 3.98, 8.99], [3.72, 1.47, 9.29], [0.9, 6.07, 10.26], [1.84, 3.65, 10.62], [4.52, 2.17, 11.57], [0.85, 2.8, 12.85], [1.75, 5.21, 13.52], [4.61, 0.67, 14.46], [3.65, 3.04, 14.78], [0.92, 4.59, 15.82], [1.85, 0.95, 16.16], [4.63, 2.45, 17.18], [3.72, 4.9, 17.62], [0.92, 0.32, 18.6], [1.86, 2.76, 19.0], [4.64, 4.3, 19.98], [3.72, 0.62, 20.42], [0.93, 2.12, 21.44], [1.88, 4.59, 21.8], [4.67, 0.03, 22.84], [1.89, 9.19, 2.25], [4.67, 7.64, 3.28], [3.7, 11.26, 3.65], [0.94, 9.76, 4.67], [1.84, 7.33, 5.09], [4.64, 11.89, 6.08], [3.71, 9.45, 6.49], [0.95, 7.94, 7.49], [1.88, 11.56, 7.97], [4.66, 10.12, 8.87], [3.55, 7.45, 9.18], [0.94, 12.07, 10.29], [3.97, 8.88, 10.93], [3.72, 12.0, 12.2], [1.01, 8.95, 12.79], [1.67, 11.34, 13.45], [4.63, 6.77, 14.4], [3.69, 9.13, 14.81], [0.88, 10.7, 15.79], [1.85, 7.07, 16.15], [4.62, 8.57, 17.19], [3.7, 11.01, 17.6], [0.92, 6.43, 18.6], [1.86, 8.86, 19.0], [4.64, 10.4, 19.98], [3.72, 6.73, 20.42], [0.93, 8.23, 21.44], [1.88, 10.7, 21.8], [4.67, 6.14, 22.84], [3.73, 5.89, 12.05]]}, "run_times": ["search for forms and paths on the learned potential PET-MAD (143 atoms): 1,358 s on 16 vCPUs (Intel Xeon).", "r²SCAN relaxations of forms, paths and saddles in the DFT code, 11 runs (143 atoms): 20 to 75 s each on one H100.", "force constants on the learned potential PET-MAD, from which DFT's optimiser starts, 10 runs (143 atoms): 37 to 174 s each on 8 vCPUs (AMD EPYC, Intel Xeon).", "search for forms and paths on the learned potential PET-MAD, 11 runs (95 to 143 atoms): 2 to 1,176 s each on 8 vCPUs (AMD EPYC, Intel Xeon).", "r²SCAN single point, with a search for lower electronic states, in the DFT code, 9 runs (143 atoms): 37 to 55 s each on one H100.", "PBEsol stresses of the perfect crystal, for its lattice, in the DFT code (8 atoms): 54 s on 16 vCPUs (AMD EPYC).", "PBEsol single point, with a search for lower electronic states, in the DFT code, 3 runs (143 atoms): 20 to 27 s each on one H100.", "RPBE stresses of the perfect crystal, for its lattice, in the DFT code (8 atoms): 49 s on 16 vCPUs (AMD EPYC).", "RPBE single point, with a search for lower electronic states, in the DFT code, 3 runs (143 atoms): 20 to 26 s each on one H100.", "r²SCAN single point, with a search for lower electronic states, in the DFT code (144 atoms): 32 s on one H200.", "PBEsol single point, with a search for lower electronic states, in the DFT code (144 atoms): 21 s on one H200.", "RPBE single point, with a search for lower electronic states, in the DFT code (144 atoms): 19 s on one H200.", "r²SCAN relaxations of forms, paths and saddles in the DFT code, 18 runs (95 atoms): 161 to 779 s each on 8 vCPUs (AMD EPYC 9755).", "r²SCAN single point, with a search for lower electronic states, in the DFT code, 7 runs (95 to 96 atoms): 413 to 676 s each on 8 vCPUs (AMD EPYC, AMD EPYC 9755).", "PBEsol single point, with a search for lower electronic states, in the DFT code, 3 runs (95 to 96 atoms): 172 to 403 s each on 8 vCPUs (AMD EPYC, AMD EPYC 9755).", "RPBE single point, with a search for lower electronic states, in the DFT code, 3 runs (95 to 96 atoms): 156 to 243 s each on 8 vCPUs (AMD EPYC, AMD EPYC 9755)."]}